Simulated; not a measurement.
{"formula": "Y2Zn2Si3", "space_group": "Cmcm", "property": "orbital make-up of the electronic states", "method": {"name": "r²SCAN, with Löwdin's projections of the states", "program": "our DFT code", "known_error": "In our tests on 61 crystals, our DFT code and VASP agreed within 0.05 eV on a centre and 1 point on a share nine times in ten, but another choice of orbitals often changes a share by 10 to 60% of itself, and typically moves a centre by 0.1 eV, or by 0.3 for an early metal's d and 0.7 for a metal's p."}, "notes": ["Our DFT code projects the states on free atoms' orbitals, made orthogonal by Löwdin's method, and our own script averages over energy, so counts and shares are approximate.", "A shell's centre is the mean energy of the middle 80% of its filled states, over all its element's atoms, and its marks are the means around their 10% and 90% points. Its count includes its share of the bonds, so a formally empty shell has one too.", "In our tests against measurement (in arXiv:1505.05245 and arXiv:2007.11150), r²SCAN put the d states of Zn and Cd 1.6 to 3.2 eV too high.", "Energies are from the Fermi level, and states are counted down to −17 eV. A shell may have gaps between its marks, so its centre is a mean and needn't be a level. Weight in a distant band can pull a mark far out, and the centre too.", "Densities of states are of both spins, and are converged to about 5%, except beside narrow peaks and in dips. Those at the Fermi level are averaged over about 0.1 eV, so beside a steep edge they take in its tail.", "The rest of the states lies in shells that aren't named, such as most elements' outer s, or in no orbital, as between the atoms. Most metals' empty p shells aren't projected on, so their neighbours' counts and shares take in part of that weight.", "The d shell of Y is wide enough to take in part of the neighbours' states, so its weight in the filled states and at the Fermi level can be too high."], "structure": {"cell": {"a": 4.084, "b": 18.394, "c": 6.799}, "sites": [["Y", "4c", 0, 0.0485, 0.25], ["Y", "4c", 0, 0.843, 0.25], ["Zn", "8f", 0, 0.323, 0.5665], ["Si", "4c", 0, 0.2183, 0.25], ["Si", "8f", 0, 0.4424, 0.0771]], "relaxed_in": "r²SCAN", "starting_structure": "a calculated one from the Alexandria database"}, "values": {"filled_shells": {"Y 4d": {"electrons_per_atom": 2.5, "centre_eV": -2.94, "lower_mark_eV": -8.3, "upper_mark_eV": -0.5}, "Zn 3d": {"electrons_per_atom": 9.9, "centre_eV": -8.37, "lower_mark_eV": -8.8, "upper_mark_eV": -7.9}, "Si 3p": {"electrons_per_atom": 3.3, "centre_eV": -3.91, "lower_mark_eV": -7.8, "upper_mark_eV": -1.5}}, "states_at_the_fermi_level_per_eV_per_atom": 0.15, "mean_states_per_eV_per_atom_in_ranges_from_the_fermi_level": {"−1.5 to 0 eV": 0.29, "−0.3 to 0 eV": 0.2, "0 to 0.3 eV": 0.3, "0 to 1.5 eV": 0.45}, "shares_at_the_fermi_level_percent": {"Y 4d": 53, "Si 3p": 24, "Zn 3d": 1, "the rest": 22}, "states_at_the_fermi_level_per_eV_per_atom_of_its_element": {"Y 4d": 0.28, "Zn 3d": 0.006, "Si 3p": 0.084}}, "ground_state": {"method": "r²SCAN", "program": "our DFT code", "energy_above_hull_meV_per_atom": 96, "magnetic_order": "none"}, "notes_on_the_results": {"notes": ["Within 1.5 eV of the Fermi level the density of states, per eV and atom and averaged over about 0.1 eV, is highest (0.59) at +1.10 eV. Within 1.5 eV of the Fermi level it is lowest (0.12) at −0.05 eV."]}, "run_times": {"this_property": ["Our DFT code, r²SCAN single point with density of states (14 atoms, 486 k-points, 2,890-point k-mesh for the density of states): 62 s on 16 vCPUs (AMD EPYC)."]}}